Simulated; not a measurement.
{"formula": "CaLaMnSnO6", "space_group": "P1", "property": "band gap and magnetic moments under pressure", "method": {"name": "r²SCAN+U (U = 1.7 eV on Mn), from cells of slightly less and more volume with the shape and atoms relaxed, at 0 K", "program": "dft", "known_error": "In our tests of r²SCAN on nine mostly stiff crystals without moments, the gap's dE/d ln V was on average 1.0 eV from the measured one and its dE/dP 7 meV per GPa, though a soft crystal's error per GPa can be many times that, and those tests say nothing of a magnet's slopes."}, "notes": ["The slopes leave out spin–orbit coupling, which can change them.", "The remaining notes are on the crystal's structure and ground state.", "In our tests on oxides, the gap in r²SCAN with a U missed measured ones by 0.5 eV on average, and was about as often too wide as too narrow.", "r²SCAN+U can choose the wrong magnetic order, or give one to a crystal that really has none.", "With a U, an order of the d orbitals can distort a crystal far more than it really does."], "caution": "The crystal's structure or ground state is in some doubt; see the notes after the results.", "structure": {"cell": {"a": 5.617, "b": 5.745, "c": 7.746, "alpha": 89.4, "beta": 89.52, "gamma": 86.14}, "sites": [["Ca", "1a", 0, 0, 0], ["Ca", "1a", 0.4891, 0.6028, 0.4982], ["La", "1a", 0.0069, 0.0951, 0.5012], ["La", "1a", 0.5189, 0.509, 0.0011], ["Mn", "1a", 0.0059, 0.5537, 0.2522], ["Mn", "1a", 0.5034, 0.0508, 0.7513], ["Sn", "1a", 0.0071, 0.5519, 0.7503], ["Sn", "1a", 0.5038, 0.0496, 0.2492], ["O", "1a", 0.0918, 0.5827, 0.0099], ["O", "1a", 0.2028, 0.8294, 0.7036], ["O", "1a", 0.2211, 0.8563, 0.2945], ["O", "1a", 0.2945, 0.3574, 0.2977], ["O", "1a", 0.314, 0.3401, 0.6999], ["O", "1a", 0.409, 0.0797, 0.9912], ["O", "1a", 0.589, 0.0175, 0.5094], ["O", "1a", 0.7061, 0.7706, 0.8011], ["O", "1a", 0.7149, 0.7445, 0.2088], ["O", "1a", 0.7893, 0.2393, 0.2022], ["O", "1a", 0.8164, 0.2696, 0.8008], ["O", "1a", 0.9098, 0.5251, 0.4929]], "relaxed_in": "r²SCAN+U (U = 1.7 eV on Mn)", "starting_structure": "a calculated one from the Alexandria database"}, "values": {"gap_slope_with_pressure_meV_per_GPa": -21.1, "gap_slope_with_log_volume_eV": 3.26, "least_direct_gap_slope_with_log_volume_eV": 2.54, "log_moment_slope_with_log_volume": 0.21, "hydrostatic_bulk_modulus_GPa": 154}, "ground_state": {"method": "r²SCAN+U", "program": "dft", "energy_above_hull_meV_per_atom": 40, "band_gap_eV": 1.09, "band_gap_with_spin_orbit_eV": 1.09, "magnetic_order": "ferromagnetic", "kind_of_order_is_decided_in_this_method": false}, "notes_on_the_results": {"notes": ["With 2% less and more volume (steps of 0.02 in ln V), and the shape and atoms relaxed, in the same magnetic order, the pressure changes by +3.25 and −2.91 GPa, which is a bulk modulus of 154 GPa. Each 1% of volume changes a by 0.34%, b by 0.41% and c by 0.26%, and the angles too.", "The r²SCAN+U gap changes by −64 meV when squeezed and by +66 meV when stretched, so dE/d ln V is 3.26 eV and dE/dP is −21.1 meV per GPa.", "The least direct gap changes by −50 meV when squeezed and by +51 meV when stretched, so its dE/d ln V is 2.54 eV and its dE/dP is −16.5 meV per GPa.", "The integral of the spin density's size, which is 0.43 μB per atom, changes by −0.42% when squeezed and by +0.44% when stretched, so d ln m/d ln V is 0.21. The net moment doesn't change.", "The remaining notes are on the crystal's structure and ground state.", "The crystal's relaxation began in space group Pc with 20 atoms in the primitive cell, and didn't keep that symmetry.", "The magnetic order is undecided, since an order that lay near or below parallel spins in rougher runs has no final run on this structure.", "The gap depends on the magnetic order: on the k-points of the final runs in r²SCAN+U, an order with opposed spins at +1.9 meV per Mn has a gap about 0.6 eV wider than the given order's."]}, "run_times": {"this_property": ["r²SCAN+U relaxation in a fixed cell, 11 runs (40 atoms, 90 k-points, spin-polarised): from 6.0 min to 14 min (both of those: 4 steps) on 16 vCPUs (AMD EPYC), summing to 90 min.", "r²SCAN+U single point, 3 runs (20 atoms, 150 k-points, spin-polarised): 42 to 58 s each on 16 vCPUs (AMD EPYC), summing to 2.5 min.", "r²SCAN+U single point with band energies, 3 runs (20 atoms, 150 k-points, spin-polarised): from 69 s (bands at 67 k-points) to 1.8 min (bands at 65 k-points) on 16 vCPUs (AMD EPYC), summing to 4.3 min.", "Together these used 26 vCPU-hours."]}}